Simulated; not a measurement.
{"formula": "Y3SeBr4Cl3", "space_group": "P3m1", "property": "orbital make-up of the electronic states", "method": {"name": "r²SCAN+rVV10, with Löwdin's projections of the states", "program": "our DFT code", "known_error": "In our tests on 61 crystals, our DFT code and VASP agreed within 0.05 eV on a centre and 1 point on a share nine times in ten, but another choice of orbitals often changes a share by 10 to 60% of itself, and typically moves a centre by 0.1 eV, or by 0.3 for an early metal's d and 0.7 for a metal's p."}, "notes": ["Our DFT code projects the states on free atoms' orbitals, made orthogonal by Löwdin's method, and our own script averages over energy, so counts and shares are approximate.", "A shell's centre is the mean energy of the middle 80% of its filled states, over all its element's atoms, and its marks are the means around their 10% and 90% points. Its count includes its share of the bonds, so a formally empty shell has one too.", "Energies are from the valence-band top, and states are counted down to −17 eV. A shell may have gaps between its marks, so its centre is a mean and needn't be a level. Weight in a distant band can pull a mark far out, and the centre too.", "The shares of the highest filled and the lowest empty state are means over any states that are degenerate with them. Those within 0.3 eV can differ, since a flatter band nearby can outweigh that state.", "The rest of the states lies in shells that aren't named, such as most elements' outer s, or in no orbital, as between the atoms. Most metals' empty p shells aren't projected on, so their neighbours' counts and shares take in part of that weight.", "The d shell of Y is wide enough to take in part of the neighbours' states, so its weight in the filled states can be too high.", "These states are calculated without spin–orbit coupling, which would split Br 4p and Se 4p.", "The remaining notes are on the crystal's structure and ground state.", "The gap of a halide in r²SCAN+rVV10 is typically 25 to 35% too narrow, by our tests."], "structure": {"cell": {"a": 8.092, "c": 6.175}, "sites": [["Y", "3d", 0.1593, 0.8407, 0], ["Se", "1a", 0, 0, 0.2587], ["Br", "1b", "1/3", "2/3", 0.7343], ["Br", "3d", 0.4981, 0.5019, 0.2404], ["Cl", "3d", 0.8441, 0.1559, 0.7622]], "relaxed_in": "r²SCAN+rVV10", "starting_structure": "a calculated one from the Open Quantum Materials Database"}, "values": {"filled_shells": {"Y 4d": {"electrons_per_atom": 1.7, "centre_eV": null, "lower_mark_eV": null, "upper_mark_eV": -0.4}, "Se 4p": {"electrons_per_atom": 4.6, "centre_eV": -0.36, "lower_mark_eV": -1.8, "upper_mark_eV": -0.1}, "Br 4p": {"electrons_per_atom": 5.4, "centre_eV": -1.73, "lower_mark_eV": -2.9, "upper_mark_eV": -0.6}, "Cl 3p": {"electrons_per_atom": 5.4, "centre_eV": -2.24, "lower_mark_eV": -3.0, "upper_mark_eV": -1.1}}, "shares_within_0.3_eV_of_the_valence_band_top_percent": {"Se 4p": 61, "Br 4p": 14, "Y 4d": 12, "Cl 3p": 9, "the rest": 3}, "shares_within_0.3_eV_of_the_conduction_band_bottom_percent": {"Y 4d": 85, "Br 4p": 4, "Cl 3p": 2, "Se 4p": 2, "the rest": 7}, "shares_of_the_highest_filled_state_percent": {"Se 4p": 56, "Br 4p": 16, "Cl 3p": 16, "Y 4d": 9, "the rest": 3}, "shares_of_the_lowest_empty_state_percent": {"Y 4d": 89, "Br 4p": 3, "Cl 3p": 2, "Se 4p": 1, "the rest": 5}}, "ground_state": {"method": "r²SCAN+rVV10", "program": "our DFT code", "energy_above_hull_meV_per_atom": 45, "magnetic_order": "none"}, "notes_on_the_results": {"notes": ["Part of Y 4d lies far down, among the s bands, which pull its lower mark down to −12.8 eV, and can pull its centre too, which comes out at −3.02 eV, so neither is given as a value."]}, "run_times": {"this_property": ["Our DFT code, r²SCAN+rVV10 single point with density of states (11 atoms, 4×4×4 k-mesh, 576-point k-mesh for the density of states): 40 s on 16 vCPUs (Intel Xeon)."]}}